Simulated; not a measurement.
{"formula": "La2CoInGa", "space_group": "P4/mmm", "property": "optical response and colour of a metal", "method": {"name": "r²SCAN", "program": "dft", "known_error": "In our tests on 21 metals, its reflectance near 633 nm missed the measured one by 4 percentage points in the median, but by 19 to 28 in copper, TiN and AuAl₂, and in an earlier test by 38 in VN."}, "notes": ["The spectrum is that of independent particles, without local fields or spin–orbit coupling. The free electrons' damping isn't calculated, but taken as 0.1 eV. The transitions between bands are smeared by 0.1 eV, and their lifetimes, which would smooth peaks and dips, are left out.", "A reflectance is a flat surface's at normal incidence, and the colour is that of its mirror reflection in daylight. They and ε are means over polarisations. The film is free-standing and has that mean ε, and the sunlight is AM1.5G. The sphere is far smaller than the wavelength, and a value for a range is a mean over photon energy. The dip is the lowest clear local minimum from 390 to 750 nm, and its place is only rough.", "r²SCAN misplaces the f levels of La, so the transitions from or to them are unreliable.", "The lowest plasmon is taken as the first energy at which ε₁ rises through zero with an ε₂ under 2, or under 5 if that zero is sharp. The strongest peak of energy loss can lie far higher. Over 8 eV ε₁ often grazes zero, so the plasmon can be many eV wide, and another zero could have counted. Its energy hasn't been tested against measurement.", "The remaining notes are on the crystal's structure and ground state.", "r²SCAN puts the magnetic metals Cr, Fe and Co too low in energy beside many of their compounds, so one that has been made can seem unstable, most of all where that element is among its competing phases."], "values": {"unscreened_plasma_energy_of_free_electrons_eV": 3.44, "least_unscreened_plasma_energy_over_polarisations_eV": 2.82, "polarisation_of_plasmon_and_onset": "across c", "lowest_plasmon_eV": 12.12, "interband_onset_eV": null, "reflectance_percent": {"450 nm": 56, "550 nm": 55, "633 nm": 52, "650 nm": 53}, "permittivity_at_633_nm": {"ε1": -1.6, "ε2": 16}, "dip_in_reflectance": {"wavelength_nm": 610, "reflectance_percent": 51}, "interband_ε2": {"0.5 eV": 76, "0.75 eV": 54, "1 eV": 44, "1.25 eV": 36, "1.5 eV": 25, "2 eV": 16, "3 eV": 10, "5 eV": 7.9}, "plasmonic_quality_−ε1/ε2_at_633_nm": 0.11, "colour_CIELAB": {"L*": 78, "a*": -2, "b*": -2, "C*": 3}, "sunlight_absorbed_by_an_opaque_piece_percent": 39, "daylight_through_a_10_nm_film_percent": 25, "width_of_hyperbolic_range_eV": 0.0, "absorption_of_a_small_sphere_in_water_um2_per_um3": {"400 to 700 nm": 19, "700 to 1350 nm": 5.1}, "mean_interband_ε2_from_800_to_2500_nm": 45}, "structure": {"cell": {"a": 5.246, "c": 4.67}, "sites": [["La", "2e", 0, 0.5, 0.5], ["Co", "1b", 0, 0, 0.5], ["In", "1c", 0.5, 0.5, 0], ["Ga", "1a", 0, 0, 0]], "relaxed_in": "r²SCAN", "starting_structure": "a calculated one from the Alexandria database"}, "ground_state": {"method": "r²SCAN", "program": "dft", "energy_above_hull_meV_per_atom": 134, "magnetic_order": "none"}, "notes_on_the_results": {"notes": ["The free electrons' plasma energy is 3.44 eV (3.7 across c and 2.8 along c). The plasmon is given for light polarised across c, where the crystal conducts best. With the transitions between bands, the lowest plasmon lies at 12.12 eV, where that polarisation's ε₁ rises through zero and ε₂, with the free electrons' part, is 0.40.", "For light polarised across c, the ε₂ of the transitions between bands is already over 1 at 0.3 eV, the lowest energy that is looked at, so no onset is given. A clear window, in which it stays under 1 just above the plasmon, is looked for only where the plasmon lies under 5 eV.", "At 633 nm, depending on the polarisation, it reflects 54% across c and 48% along c, a contrast of 5 points by the unrounded values.", "The absorption of a small sphere of it in water has no strong, clear peak between 0.5 and 5 eV, but rises to 65 μm² per μm³ by 5 eV. The sphere's plasmon needs ε₁ near −3.5 and a small ε₂.", "From 3.91 eV to 4.38 eV, ε₁ is negative for one polarisation and positive for another, and that is the widest of several such stretches. But to count as hyperbolic it has to be larger in size than ε₂ in both, and no such range is 0.05 eV wide. Within that stretch it comes nearest at 4.12 eV, where ε is −5.1 + 8.2i across c and 1.3 + 7.8i along c."]}, "run_times": {"this_property": ["r²SCAN single point with independent-particle optics (5 atoms, 432 k-points, 100 bands, k·p interpolation between the k-points): 2.0 min on 4 vCPUs (Intel Xeon)."]}}